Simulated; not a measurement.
{"formula": "In6MoO12", "space_group": "R-3", "property": "electric field gradients and quadrupole couplings", "method": {"name": "r²SCAN", "program": "dft", "known_error": "In our tests on 74 crystals, 83 quadrupole couplings of various elements lay typically 10% from the measured ones, and within 25% four times in five, though small ones can be far off."}, "notes": ["The gradients are for atoms at rest. Vzz is the tensor's principal value of largest size. A coupling is the size of eQVzz/h, for the isotope's tabulated quadrupole moment Q (Stone, IAEA, INDC(NDS)-0833, 2021). A site's number counts its element's sites in the structure's order.", "Spin–orbit coupling is left out, which can move the gradients at and beside In. In our tests it moved some heavy elements' by next to nothing, and Bi's in Bi₂Se₃ by over half.", "The remaining notes are on the crystal's structure and ground state.", "The gap in r²SCAN is typically 20 to 30% too narrow, by our tests."], "structure": {"cell": {"a": 9.508, "c": 8.951}, "sites": [["In", "18f", 0.0336, 0.2497, 0.6445], ["Mo", "3a", 0, 0, 0], ["O", "18f", 0.0172, 0.1768, 0.8814], ["O", "18f", 0.0195, 0.2187, 0.3946]], "relaxed_in": "r²SCAN", "starting_structure": "a calculated one from the Alexandria database"}, "values": {"sites": {"In": {"Vzz_1e21_V_per_m2": -14.4, "asymmetry": 0.62, "Vzz_axis": "towards a neighbouring O", "isotope": "115In", "quadrupole_coupling_size_MHz": 268, "highest_NQR_line_MHz": 43.3}, "Mo": {"Vzz_1e21_V_per_m2": 3.24, "asymmetry": 0.0, "isotope": "95Mo", "quadrupole_coupling_size_MHz": 1.72, "highest_NQR_line_MHz": 0.517}, "O1": {"Vzz_1e21_V_per_m2": -2.62, "asymmetry": 0.46, "isotope": "17O", "quadrupole_coupling_size_MHz": 1.62, "highest_NQR_line_MHz": 0.468}, "O2": {"Vzz_1e21_V_per_m2": -2.61, "asymmetry": 0.59, "isotope": "17O", "quadrupole_coupling_size_MHz": 1.62, "highest_NQR_line_MHz": 0.458}}}, "ground_state": {"method": "r²SCAN", "program": "dft", "energy_above_hull_meV_per_atom": 32, "magnetic_order": "none"}, "notes_on_the_results": {"notes": ["By Löwdin's projections, In's p orbital along the axis of Vzz holds 0.39 electrons, and the two across it 0.37 each on average. These counts move charge from anions to cations, so they compare only between sites with like neighbours, and to about 0.03 electron. In our tests an imbalance of under 0.2 electron followed the gradient poorly."]}, "run_times": {"this_property": ["r²SCAN single point with electric field gradients (19 atoms, 160 k-points): 15 s on 4 vCPUs (AMD EPYC).", "r²SCAN single point (19 atoms, 160 k-points): 19 s on 4 vCPUs (AMD EPYC).", "Together these used 2.3 vCPU-minutes."]}}